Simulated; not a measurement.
{"formula": "Rb2NaAmF6", "space_group": "I4/m", "property": "band gap", "method": {"name": "HSE06, without phonons or spin–orbit coupling", "program": "our DFT code", "known_error": "We have no test on such magnets, and in our tests on four magnetic dioxides of actinides HSE06 missed the measured gap by 0.3 eV on average."}, "notes": ["The least direct gap is taken within one spin.", "With americium this gap may depend on the code: in our one test, of its diiodide, VASP's was 0.4 eV narrower than our DFT code's.", "HSE06's band edges were sought on its k-mesh, at points where the ground state's bands lie at or near their edges, and where its own levels pointed to a narrower gap. So a place that symmetry doesn't fix is usually taken from those bands, and is only rough.", "Spin–orbit coupling, which is left out, splits a partly filled f shell, and may change this gap markedly.", "Coordinates of k are in the reciprocal axes of the conventional cell.", "The remaining notes are on the crystal's structure and ground state.", "Nearly all the compounds of Am from which the hull is built are copies of like elements' compounds, so a missing competing phase is likelier than usual.", "A partly filled 5f shell has several states in r²SCAN, and a calculation can end in one that is up to 0.1 eV per atom above the lowest, with another gap and another ranking of the magnetic orders. In our tests against measurement, r²SCAN bound trivalent americium too weakly, by about 0.8 eV for each Am atom, and tetravalent by 0.4. So it can make americium divalent where it really isn't.", "The ground state's moments on americium are the spins alone, without the orbital moments that spin–orbit coupling brings. In trivalent americium, the usual kind, the orbital moment cancels the spin, so americium may really have no moment.", "r²SCAN puts the filled 5f levels of americium too high and the empty ones too low, so the real gap may be much wider than r²SCAN's, as it was by 1.5 to 2 eV in our tests of three dioxides.", "r²SCAN can choose the wrong magnetic order, or give one to a crystal that really has none."], "caution": "The crystal's structure or ground state is in some doubt; see the notes after the results.", "structure": {"cell": {"a": 6.28, "c": 9.194}, "sites": [["Rb", "4d", 0, 0.5, 0.25], ["Na", "2a", 0, 0, 0], ["Am", "2b", 0, 0, 0.5], ["F", "4e", 0, 0, 0.2498], ["F", "8h", 0.1991, 0.3035, 0]], "relaxed_in": "r²SCAN", "starting_structure": "a guess, made by putting other elements into another crystal's structure, with its cell estimated from like compounds, by learned potentials and a fit to DFT's volumes"}, "values": {"band_gap_eV": 3.61, "gap_type": "indirect, but nearly direct", "valence_top_at": "Γ", "conduction_bottom_at": "near k = (0.08, 0.58, 0)", "least_direct_gap_eV": 3.62, "least_direct_gap_at": "near k = (0.15, 0.44, 0)", "band_gap_with_spin_orbit_eV": null}, "ground_state": {"method": "r²SCAN", "program": "our DFT code", "energy_above_hull_meV_per_atom": 46, "band_gap_eV": 0.78, "band_gap_with_spin_orbit_eV": 0.67, "magnetic_order": "ferromagnetic", "kind_of_order_is_decided_in_this_method": false}, "notes_on_the_results": {"notes": ["Both edges belong to the majority spin.", "HSE06 with spin–orbit coupling isn't set up here for magnets. The change that the coupling makes in r²SCAN would leave a gap of 3.50 eV, but what it does to this partly filled shell there needn't hold in HSE06.", "The remaining notes are on the crystal's structure and ground state.", "The magnetic order is undecided, since the lowest states are too close to rank with confidence.", "A distortion to a lower symmetry strains the crystal by up to 1.3% and shifts atoms by up to 0.03 Å, which is averaged out in the structure that is given."]}, "run_times": {"this_property": ["Our DFT code, HSE06 single point with band energies, 2 runs (10 atoms, 48 k-points, bands at 5 k-points, spin-polarised): 2.3 to 4.0 min each on 16 vCPUs (Intel Xeon).", "Our DFT code, PBEsol+U single point, 2 runs (10 atoms, 16 k-points, spin-polarised): 10 s each on 4 vCPUs (Intel Xeon).", "Our DFT code, PBEsol+U search for the lowest filling of the orbitals (10 atoms, 16 k-points, spin-polarised, light settings): 51 s on 4 vCPUs (Intel Xeon).", "Together these used 1.8 vCPU-hours."]}}